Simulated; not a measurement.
{"material": "amorphous Hf₆₆Ba₂₂Al₁₂ oxide", "family": "amorphous high-κ oxides", "design": {"base": "Hf", "second": "Ba", "second_percent": 22, "third": "Al", "third_percent": 12, "fourth": null, "fourth_percent": 0, "nitrogen": 0}, "nominal_atomic_percent": {"Al": 4.41, "Ba": 8.09, "Hf": 24.26, "O": 63.24}, "method": "One cell of this glass, which learned potentials quenched from the melt and DFT then relaxed. One cell's values scatter about the glass's. Springs kept the hot anions from pairing. So fast a quench leaves more disorder than a real glass has, and the composition may really crystallise or unmix. VASP then calculated the cells in r²SCAN+rVV10 at one k-point, without spin. A cell counts as relaxed if no force is over 0.15 eV/Å. A learned potential proposes how the ions follow a strain or a field, and directions in which it slides are pinned. That can leave one cell's modulus a fifth too high. The moduli are Voigt's averages, an upper bound. Neighbours are counted within 1.32 times the cation's usual distance to its three nearest anions, and their means are over the cations. The mean bond length averages each kind of bond's median. The formation energy is from the elements' crystals and molecules, whose runs had their own cutoff and k-meshes, with no correction. The electrons' responses are plain r²SCAN's. The spectrum is of independent electrons on a finer mesh, with the empty bands raised by HSE06's shift. Tauc's line is fitted where α is 30,000 to 200,000 per cm, and no gap is given where it ends well below the cells' lowest transitions. The index is at 633 nm, from ε∞ in a finite field, with that spectrum's dispersion.", "check_against_measurements": {"summary": "Against measurements on dense films and bulk glasses of oxides and oxynitrides, this method's mean error, and its root-mean-square error in a change, were: density 1% low and 5% (45 cases); Young's modulus 18% low and 21% (29 cases); index 1% high and 3% (34 cases); dielectric constant κ 3% low and 37% (76 cases); Tauc gap 13% low and 23% (31 cases, and 1 with no value). Over amorphous materials of all sorts, they were 1% high and 2% for 50 bond lengths, and 1% high and 13% for 53 coordination numbers. No formation energy or thermal conductivity was compared.", "properties": {"density": {"bar": "met", "least_change_taken_as_resolved": "12%"}, "Young's modulus": {"bar": "missed, with an error in a change of 21% (23% among films), against a bar of 11% and 64% for predicting no change", "least_change_taken_as_resolved": "26%"}, "refractive index": {"bar": "missed, with an error in a change of 4.1% among films, against a bar of 3.5% and 19% for predicting no change", "least_change_taken_as_resolved": "7%"}, "dielectric constant κ": {"bar": "missed, with an error in a change of 37% (45% among films), against a bar of 15% and 90% for predicting no change", "least_change_taken_as_resolved": "57%"}, "Tauc gap": {"bar": "missed, with an error in a change of 23%, against a bar of 9% and 39% for predicting no change", "least_change_taken_as_resolved": "26%"}, "mean bond length": {"bar": "missed, with an error in a change of 2.7% among films, against a bar of 2% and 22% for predicting no change", "least_change_taken_as_resolved": "4%"}, "mean coordination number": {"bar": "missed, with an error in a change of 13% (15% among films), against a bar of 10% and 69% for predicting no change", "least_change_taken_as_resolved": "17%"}}}, "atoms_in_the_cell": {"Al": 4, "Ba": 8, "Hf": 24, "O": 62}, "density_g_per_cm3": 7.525, "youngs_modulus_gpa": 98.852, "mean_coordination": 6.167, "mean_bond_length_angstrom": 2.272, "formation_energy_ev_per_atom": -3.605, "static_dielectric_constant": 15.441, "refractive_index": 1.932, "tauc_gap_ev": 5.517, "bulk_modulus_gpa": 87.432, "shear_modulus_gpa": 37.685, "electronic_dielectric_constant": 3.635, "hse06_gap_between_levels_at_gamma_ev": 5.182, "failures": [], "structure_from_the_learned_potential": {"cubic_cell_side_angstrom": 11.278, "positions_angstrom": {"Al": [[1.072, 0.165, 10.774], [0.01, 8.747, 0.718], [10.177, 8.037, 9.172], [2.023, 2.616, 0.456]], "Ba": [[1.765, 5.826, 10.97], [7.811, 5.613, 10.38], [4.165, 0.593, 9.757], [7.11, 2.483, 7.962], [6.398, 0.003, 4.368], [7.251, 7.147, 6.349], [10.121, 2.371, 4.885], [1.961, 10.833, 2.992]], "Hf": [[9.719, 9.798, 4.415], [4.402, 5.978, 8.274], [7.857, 8.153, 1.83], [7.237, 10.2, 10.198], [7.059, 5.077, 2.877], [4.46, 7.067, 2.638], [1.148, 11.155, 6.81], [2.603, 4.225, 3.263], [3.187, 1.703, 5.389], [10.328, 2.798, 10.555], [10.192, 4.687, 1.992], [11.237, 7.865, 6.155], [9.377, 11.02, 1.476], [7.476, 2.138, 0.688], [1.588, 5.396, 6.391], [10.128, 4.625, 7.78], [3.975, 8.848, 5.763], [9.239, 10.441, 7.517], [1.819, 8.661, 8.796], [1.716, 3.025, 8.587], [5.129, 7.764, 10.594], [0.833, 7.014, 3.086], [4.927, 4.163, 0.409], [5.047, 4.395, 5.498]], "O": [[6.495, 7.205, 3.151], [0.408, 9.823, 5.457], [0.261, 8.041, 10.357], [2.219, 0.889, 0.64], [6.536, 0.76, 10.821], [8.879, 3.705, 6.649], [6.033, 6.987, 8.809], [8.064, 1.112, 2.296], [5.706, 5.767, 1.249], [2.578, 9.581, 7.173], [2.59, 6.165, 2.373], [0.55, 3.663, 6.943], [4.522, 5.066, 3.579], [6.298, 3.35, 10.539], [2.841, 2.225, 3.504], [1.324, 7.024, 7.632], [6.789, 5.011, 4.864], [0.228, 4.193, 9.456], [9.283, 8.72, 6.287], [0.584, 4.702, 3.407], [4.192, 8.112, 1.003], [7.639, 11.212, 8.386], [7.698, 10.106, 0.879], [1.593, 6.973, 5.031], [9.611, 6.463, 8.675], [5.378, 9.634, 9.888], [11.124, 6.357, 1.417], [1.245, 8.584, 1.938], [8.053, 9.503, 3.406], [9.024, 3.677, 0.622], [10.545, 7.871, 4.141], [8.878, 4.153, 3.339], [9.049, 3.514, 9.234], [3.367, 7.63, 9.379], [11.198, 10.531, 0.397], [0.397, 3.365, 0.846], [10.794, 5.874, 6.242], [1.94, 10.459, 9.654], [2.566, 1.473, 7.508], [6.313, 3.356, 1.905], [9.739, 8.799, 1.484], [5.8, 9.251, 5.973], [8.897, 9.209, 9.338], [2.934, 3.029, 10.229], [5.528, 4.574, 7.434], [4.392, 5.585, 10.359], [1.193, 1.112, 5.309], [7.03, 7.951, 11.244], [8.824, 11.212, 5.633], [2.886, 4.1, 5.374], [5.139, 2.415, 5.559], [8.5, 6.148, 1.762], [3.806, 8.519, 3.836], [11.117, 9.046, 7.977], [10.736, 0.457, 7.625], [2.691, 4.748, 8.053], [3.132, 3.699, 1.343], [9.29, 1.141, 11.201], [10.505, 11.138, 3.154], [4.167, 6.801, 6.402], [0.64, 1.647, 9.909], [3.691, 11.085, 5.155]]}}, "structure_relaxed_by_dft": {"cubic_cell_side_angstrom": 11.267, "positions_angstrom": {"Al": [[1.076, 0.16, 10.753], [0.015, 8.738, 0.715], [10.175, 8.029, 9.169], [2.033, 2.61, 0.466]], "Ba": [[1.771, 5.816, 10.963], [7.807, 5.6, 10.37], [4.183, 0.595, 9.711], [7.081, 2.471, 7.958], [6.402, 0.008, 4.367], [7.251, 7.143, 6.37], [10.111, 2.353, 4.898], [1.934, 10.841, 3.0]], "Hf": [[9.721, 9.803, 4.438], [4.393, 5.965, 8.27], [7.842, 8.147, 1.823], [7.226, 10.171, 10.198], [7.035, 5.081, 2.877], [4.448, 7.068, 2.618], [1.173, 11.147, 6.82], [2.609, 4.226, 3.259], [3.19, 1.717, 5.383], [10.323, 2.792, 10.554], [10.168, 4.692, 2.001], [11.233, 7.857, 6.151], [9.356, 10.991, 1.491], [7.476, 2.134, 0.678], [1.584, 5.388, 6.381], [10.115, 4.616, 7.774], [3.955, 8.842, 5.743], [9.241, 10.432, 7.535], [1.815, 8.639, 8.801], [1.705, 3.022, 8.586], [5.131, 7.745, 10.583], [0.83, 7.01, 3.079], [4.921, 4.148, 0.401], [5.029, 4.437, 5.51]], "O": [[6.479, 7.216, 3.14], [0.409, 9.829, 5.455], [0.282, 8.033, 10.344], [2.228, 0.881, 0.626], [6.529, 0.744, 10.823], [8.856, 3.706, 6.643], [6.039, 6.966, 8.805], [8.037, 1.106, 2.292], [5.693, 5.777, 1.23], [2.563, 9.539, 7.155], [2.586, 6.158, 2.359], [0.54, 3.648, 6.947], [4.524, 5.067, 3.561], [6.289, 3.334, 10.513], [2.833, 2.217, 3.488], [1.327, 7.009, 7.626], [6.772, 5.038, 4.868], [0.223, 4.196, 9.456], [9.279, 8.72, 6.29], [0.582, 4.716, 3.406], [4.173, 8.119, 0.991], [7.626, 11.192, 8.392], [7.662, 10.089, 0.899], [1.598, 6.974, 5.029], [9.596, 6.464, 8.657], [5.364, 9.614, 9.868], [11.11, 6.364, 1.406], [1.246, 8.579, 1.935], [8.082, 9.513, 3.384], [9.022, 3.681, 0.617], [10.541, 7.877, 4.137], [8.851, 4.137, 3.335], [9.041, 3.497, 9.227], [3.375, 7.614, 9.359], [11.191, 10.521, 0.397], [0.407, 3.356, 0.852], [10.79, 5.863, 6.23], [1.927, 10.471, 9.594], [2.585, 1.484, 7.5], [6.303, 3.371, 1.882], [9.723, 8.781, 1.45], [5.784, 9.231, 5.969], [8.911, 9.21, 9.352], [2.937, 3.031, 10.226], [5.523, 4.551, 7.449], [4.388, 5.574, 10.347], [1.198, 1.126, 5.317], [7.038, 7.95, 11.211], [8.813, 11.209, 5.65], [2.877, 4.09, 5.357], [5.131, 2.439, 5.555], [8.487, 6.136, 1.765], [3.794, 8.519, 3.818], [11.108, 9.029, 7.969], [10.745, 0.457, 7.632], [2.688, 4.735, 8.046], [3.137, 3.693, 1.348], [9.277, 1.137, 11.206], [10.497, 11.145, 3.157], [4.169, 6.741, 6.366], [0.641, 1.643, 9.895], [3.682, 11.067, 5.174]]}}, "run_times": ["melt and quench on the learned potential PET-MAD-S 1.6 (with VASP's single points, to correct its pressure), 6 runs (98 to 103 atoms): 6,287 to 7,552 s each on 4 vCPUs (AMD EPYC).", "r²SCAN+rVV10 relaxation in VASP, 6 runs (98 to 103 atoms): 412 to 1,715 s each on 16 vCPUs (AMD EPYC, Intel Xeon).", "r²SCAN response to a field in VASP, 4 runs (98 to 103 atoms): 786 to 3,692 s each on 16 vCPUs (AMD EPYC, Intel Xeon).", "r²SCAN+rVV10 force constants in VASP, 4 runs (98 to 103 atoms): 591 to 1,245 s each on 16 vCPUs (Intel Xeon).", "r²SCAN+rVV10 elastic constants in VASP, 5 runs (98 to 103 atoms): 779 to 2,146 s each on 16 vCPUs (AMD EPYC, Intel Xeon).", "HSE06 levels in VASP, 4 runs (98 to 103 atoms): 287 to 477 s each on 16 vCPUs (AMD EPYC, Intel Xeon).", "r²SCAN optical spectrum in VASP, 4 runs (98 to 103 atoms): 766 to 1,130 s each on 16 vCPUs (AMD EPYC).", "r²SCAN+rVV10 elastic constants in VASP, with no result: 1,527 s on 16 vCPUs (Intel Xeon)."]}